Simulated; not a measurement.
{"formula": "Fe5O7", "space_group": "Cm", "property": "piezoelectric response", "method": {"name": "PBEsol+U (U = 3.5 eV on Fe), from the Berry phases and stresses of strained cells, the Born charges and the vibrations at Γ, at 0 K", "program": "dft", "known_error": "In our tests of r²SCAN on three crystals like wurtzite, d₃₃ was 2 to 20% from the measured one, and a soft crystal's coefficients, or those whose electrons' and atoms' parts largely cancel, can be much further off; none of those tests was in PBEsol+U."}, "notes": ["The coefficients are the independent ones of one domain, in Voigt's notation, with x along a and y in the plane of a and b. e is for a held strain, and d for a free crystal.", "The remaining notes are on the crystal's structure and ground state.", "In our tests on oxides, the gap in r²SCAN with a U missed measured ones by 0.5 eV on average, and was about as often too wide as too narrow.", "r²SCAN+U can choose the wrong magnetic order, or give one to a crystal that really has none.", "With a U, an order of the d orbitals can distort a crystal far more than it really does."], "structure": {"cell": {"a": 9.618, "b": 2.882, "c": 8.766, "beta": 105.06}, "sites": [["Fe", "2a", 0, 0, 0], ["Fe", "2a", 0.1067, 0, 0.4028], ["Fe", "2a", 0.2171, 0, 0.826], ["Fe", "2a", 0.4116, 0, 0.5965], ["Fe", "2a", 0.8072, 0, 0.2221], ["O", "2a", 0.062, 0, 0.6267], ["O", "2a", 0.1435, 0, 0.1955], ["O", "2a", 0.369, 0, 0.0422], ["O", "2a", 0.4572, 0, 0.3697], ["O", "2a", 0.6069, 0, 0.9083], ["O", "2a", 0.7632, 0, 0.4692], ["O", "2a", 0.844, 0, 0.7705]], "relaxed_in": "r²SCAN+U (U = 2.5 eV on Fe)", "starting_structure": "a calculated one from the Materials Project"}, "values": {"largest_longitudinal_e_C_per_m2": null, "largest_longitudinal_d_pC_per_N": null, "largest_shear_d_pC_per_N": null, "size_of_hydrostatic_d_pC_per_N": null, "largest_longitudinal_g_mV_m_per_N": null, "largest_thickness_coupling_k2_percent": null, "largest_shear_thickness_coupling_k2_percent": null, "largest_clamped_film_e31f_C_per_m2": null, "largest_harvesting_figure_GPa": null, "e_C_per_m2": null, "d_pC_per_N": null}, "ground_state": {"method": "r²SCAN+U", "program": "dft", "energy_above_hull_meV_per_atom": 126, "magnetic_order": "ferrimagnetic"}, "notes_on_the_results": {"notes": ["No reliable coefficients were found. Perturbation theory here doesn't take r²SCAN+U with spin, so the crystal was relaxed again in PBEsol+U, with a U of 3.5 eV on Fe. These results are for that crystal, and the structure that is given is the one from which it began. The new cell is 1.0% smaller, and its gap on the k-mesh is 0.39 eV. With the atoms free, the lowest eigenvalue of the elastic constants, which counts a shear's constant twice, is −134.1 GPa, and still −67.4 GPa with the vibrations and strains stiffened by their likely error, so in this method the structure is mechanically unstable. The lowest eigenvalue belongs to a strain in the proportions ε₄ = 1, ε₆ = −0.5, with x along a and y in the plane of a and b. What the strained cells gave in PBEsol+U follows. Those numbers are for a cell that is held in this shape, and don't count as results. Elastic constants, with the atoms free and no field: C₁₁ = 334, C₁₂ = 111, C₁₃ = 130, C₂₂ = 369, C₂₃ = 107, C₃₃ = 287, C₄₄ = −43.7, C₅₅ = 82.6, C₆₆ = 42.7, C₁₅ = −9.0, C₂₅ = 7.2, C₃₅ = 4.0 and C₄₆ = 50.6 GPa. Piezoelectric stress coefficients, with x along a and y in the plane of a and b: e₁₁ = 0.33, e₁₂ = 0.15, e₁₃ = 0.57, e₁₅ = 0.12, e₂₄ = −3.87, e₂₆ = 2.45, e₃₁ = −0.33, e₃₂ = −0.16, e₃₃ = −0.24 and e₃₅ = 0.86 C/m².", "The remaining notes are on the crystal's structure and ground state.", "The crystal's relaxation began in space group C2/m with 12 atoms in the primitive cell, and didn't keep that symmetry."]}, "run_times": {"this_property": ["PBEsol+U single point, 4 runs (12 atoms, spin-polarised): from 7 s (60 k-points, light settings) to 20 s (80 k-points) on 4 vCPUs (AMD EPYC), summing to 48 s.", "PBEsol+U single point, 2 runs (12 atoms, spin-polarised): 31 s (400 k-points) and 66 s (480 k-points) on 16 vCPUs.", "PBEsol+U search for the lowest filling of the orbitals, 2 runs (12 atoms, 25 k-points, spin-polarised, light settings): 7 to 13 s each on 4 vCPUs (AMD EPYC).", "PBEsol+U relaxation (12 atoms, 160 k-points, spin-polarised, 7 steps): 2.0 min on 16 vCPUs (AMD EPYC).", "PBEsol+U single point with band energies, 2 runs (12 atoms, 400 k-points, spin-polarised): 33 s (bands at 266 k-points) and 39 s (bands at 28 k-points) on 16 vCPUs.", "PBEsol+U DFPT Γ-point phonons, permittivity and Born charges with their ground state (12 atoms, 225 k-points, 384-point k-mesh for the field's response in a reduced basis, spin-polarised): 19 min on 16 vCPUs (AMD EPYC).", "PBEsol+U single point with Berry-phase polarisation, 8 runs (12 atoms, 1,536 k-points, spin-polarised): 2.2 to 6.8 min each on 16 vCPUs, summing to 32 min.", "PBEsol+U single point with Berry-phase polarisation (12 atoms, 1,536 k-points, spin-polarised): 3.8 min on 32 vCPUs (AMD EPYC).", "Together these used 17 vCPU-hours."]}}